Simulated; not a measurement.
{"formula": "ZrCoPdAl", "space_group": "F-43m", "property": "altermagnetism and spin splitting", "method": {"name": "r²SCAN", "program": "dft", "known_error": "Its classing of a given order agreed with a second analysis for all 137 antiferromagnets in our tests, so it is as sure as the calculated order and structure."}, "notes": ["The remaining notes are on the crystal's structure and ground state.", "r²SCAN puts the magnetic metals Cr, Fe and Co too low in energy beside many of their compounds, so one that has been made can seem unstable, most of all where that element is among its competing phases.", "r²SCAN can give a metal moments that are too large, or that the real one lacks, and can choose the wrong order."], "caution": "The crystal's structure or ground state is in some doubt; see the notes after the results.", "structure": {"cell": {"a": 6.292}, "sites": [["Zr", "4a", 0, 0, 0], ["Co", "4c", 0.25, 0.25, 0.25], ["Pd", "4d", 0.75, 0.75, 0.75], ["Al", "4b", 0.5, 0.5, 0.5]], "relaxed_in": "r²SCAN", "starting_structure": "a calculated one from the Open Quantum Materials Database"}, "values": {"is_altermagnet": false, "largest_spin_moment_within_a_sphere_μB": 1.68}, "ground_state": {"method": "r²SCAN", "program": "dft", "energy_above_hull_meV_per_atom": 33, "magnetic_order": "antiferromagnetic"}, "notes_on_the_results": {"notes": ["In the calculated order, spins are opposed in 2/3 of the Co–Co pairs at 4.45 Å and in none at 6.29 Å. The real crystal's pattern can be another.", "It isn't an altermagnet, since a translation takes one spin's atoms to the other's, which makes the two spins' bands the same at every k-point. None of the orders that were searched is one.", "The remaining notes are on the crystal's structure and ground state.", "In its magnetic order, a distortion strains the crystal by up to 0.2%, which is averaged out in the structure that is given."]}}